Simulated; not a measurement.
{"formula": "Ta2Ru3Sn2", "space_group": "R3m", "property": "Seebeck coefficient against doping and temperature", "of": {"carriers": "electrons"}, "method": {"name": "Boltzmann equation at a constant relaxation time, on HSE06's bands with spin–orbit coupling, as our own script fitted them to its levels and r²SCAN's", "program": "The DFT code and BoltzTraP2 26.3.1", "known_error": "In our tests on 16 doped crystals with gaps under 1 eV in r²SCAN, it missed 66 measured coefficients by 20 μV/K in the median, and nine in ten by under 70."}, "notes": ["BoltzTraP2 interpolated the bands from 218 k-points that symmetry leaves distinct, and misses further points near the edges by about 3 meV.", "In an intermetallic compound of a transition metal, HSE06 can make the gap far too wide.", "Each mass is that of one parabolic band with as many electrons and the same conductivity or Seebeck coefficient. Those are of the electrons alone, and count the undoped crystal's own among them.", "The values without an axis are for grains of all orientations side by side.", "While one sign of carrier conducts, the coefficient depends on how the relaxation time changes with energy, and not on its length. The second set of values has scattering in proportion to the density of states, which in doped crystals missed measurements by more, nearly always falling short, and sometimes had the wrong sign.", "The highest power factor is sought among the dopings of 10¹⁷ to 10²¹ per cm³ that give the coefficient the carriers' own sign, and leave the Fermi level within 0.5 eV of the gap.", "Doping only moves the Fermi level in the static crystal's bands, which is crude at 10²¹ per cm³. Phonon drag and polarons are left out, and whether the crystal can be so doped or so heated isn't calculated.", "The remaining notes are on the crystal's structure and ground state.", "In an intermetallic compound, boride, carbide or silicide of a transition metal, the gap in r²SCAN can be too wide as well as too narrow."], "caution": "Some of these results are doubtful; see the notes after them.", "structure": {"cell": {"a": 4.431, "c": 21.524}, "sites": [["Ta", "3a", 0, 0, 0], ["Ta", "3a", 0, 0, 0.4939], ["Ru", "3a", 0, 0, 0.1239], ["Ru", "3a", 0, 0, 0.6198], ["Ru", "3a", 0, 0, 0.8724], ["Sn", "3a", 0, 0, 0.254], ["Sn", "3a", 0, 0, 0.743]], "relaxed_in": "r²SCAN", "starting_structure": "a calculated one from the Open Quantum Materials Database"}, "values": {"net_doping_per_cm3": [1e+18, 1e+19, 1e+20, 1e+21], "seebeck_coefficient_microvolt_per_K": {"300 K": [-452, -259, -97, -28], "600 K": [-547, -351, -168, -58], "900 K": [-409, -414, -229, -90]}, "seebeck_coefficient_with_scattering_by_density_of_states_microvolt_per_K": {"300 K": [-398, -208, -57, 54], "600 K": [-486, -290, -110, 36], "900 K": [-432, -346, -158, 5]}, "seebeck_coefficient_by_axis_microvolt_per_K": {"a": {"300 K": [-452, -258, -96, -27], "600 K": [-546, -349, -167, -58], "900 K": [-376, -412, -228, -92]}, "c": {"300 K": [-453, -260, -98, -30], "600 K": [-549, -352, -170, -57], "900 K": [-464, -416, -230, -88]}}, "conductivity_over_relaxation_time_1e18_per_ohm_m_s": {"300 K": [0.08, 0.8, 7.3, 39], "600 K": [0.07, 0.7, 6.4, 33], "900 K": [0.077, 0.53, 4.8, 27]}, "conductivity_over_relaxation_time_by_axis_1e18_per_ohm_m_s": {"a": {"300 K": [0.074, 0.73, 6.7, 34], "600 K": [0.064, 0.64, 5.8, 30], "900 K": [0.072, 0.48, 4.4, 24]}, "c": {"300 K": [0.093, 0.92, 8.6, 48], "600 K": [0.082, 0.82, 7.6, 41], "900 K": [0.088, 0.62, 5.7, 32]}}, "undoped_seebeck_coefficient_microvolt_per_K": {"600 K": -231, "900 K": -81}, "undoped_seebeck_coefficient_with_scattering_by_density_of_states_microvolt_per_K": {"600 K": -371, "900 K": -254}, "undoped_seebeck_coefficient_by_axis_microvolt_per_K": {"a": {"600 K": -182, "900 K": -13}, "c": {"600 K": -313, "900 K": -210}}, "undoped_conductivity_over_relaxation_time_1e18_per_ohm_m_s": {"600 K": 0.0018, "900 K": 0.053}, "undoped_conductivity_over_relaxation_time_by_axis_1e18_per_ohm_m_s": {"a": {"600 K": 0.0017, "900 K": 0.052}, "c": {"600 K": 0.002, "900 K": 0.055}}, "undoped_carriers_of_each_sign_per_cm3": {"600 K": 1.6e+16, "900 K": 5.9e+17}, "fermi_level_above_the_conduction_band_bottom_eV": {"300 K": [-0.07, -0.01, 0.09, 0.34], "600 K": [-0.2, -0.08, 0.06, 0.3], "900 K": [-0.35, -0.19, 0.0, 0.25]}, "conductivity_mass_in_electron_masses": {"300 K": [0.35, 0.35, 0.39, 0.73], "600 K": [0.4, 0.4, 0.44, 0.85], "900 K": [0.53, 0.54, 0.59, 1.1]}, "seebeck_mass_in_electron_masses": {"300 K": [0.73, 0.73, 0.75, 0.93], "600 K": [0.76, 0.76, 0.78, 0.97], "900 K": [0.85, 0.86, 0.88, 1.1]}, "highest_power_factor_over_relaxation_time_1e10_W_per_m_K2_s": {"300 K": 7.3, "600 K": 18, "900 K": 29}, "doping_at_that_power_factor_per_cm3": {"300 K": 5e+19, "600 K": 1e+20, "900 K": 3e+20}, "seebeck_coefficient_at_that_power_factor_microvolt_per_K": {"300 K": -140, "600 K": -148, "900 K": -162}, "gap_of_these_bands_eV": 0.84}, "ground_state": {"method": "r²SCAN", "program": "dft", "energy_above_hull_meV_per_atom": 0, "magnetic_order": "none"}, "notes_on_the_results": {"notes": ["The bands are r²SCAN's, corrected by a fit to HSE06's own levels at 44 k-points. Near the edges the fit misses a point that is left out of it by about 8 meV, on average.", "The bands have a gap of 0.84 eV, against a gap of 0.46 eV in r²SCAN with spin–orbit coupling. HSE06 was made self-consistent on a thin k-mesh, which can widen a narrow gap by about 0.05 eV.", "Within 0.3 eV of their bottom, the conduction bands have minima at the zone-boundary point k = (0, 0.5, 1) (3 valleys). Here k is in the reciprocal axes of the conventional cell. Valleys with a barrier of under 15 meV between them count as one.", "The undoped crystal's own electrons and holes change the coefficient by 10 μV/K or more up to 10¹⁸ per cm³ at 900 K, and the second set's often at heavier doping and lower temperature too. Those values hang on the gap, and on giving electrons and holes the same relaxation time.", "The undoped values hang on the gap, and the coefficient above all on the assumption that electrons and holes have the same relaxation time. At 600 K they hold only for a perfect crystal, since a real one's defects can outnumber so few carriers. At 300 K the gap is too wide for the sums to give them."]}, "run_times": {"this_property": ["r²SCAN+SOC single point with band energies, 3 runs (7 atoms, 196 k-points): from 16 s (bands at 42 k-points) to 26 s (bands at 109 k-points) on 16 vCPUs (AMD EPYC), summing to 67 s.", "r²SCAN+SOC single point with band energies, 2 runs (7 atoms, 196 k-points): 25 s (bands at 7 k-points) and 29 s (bands at 8 k-points) on 4 vCPUs (AMD EPYC).", "Gaussian-process model of a hybrid's correction to the bands, 3 runs: 1 to 2 s each on 4 vCPUs (AMD EPYC), summing to 5 s.", "HSE06+SOC single point with band energies, 2 runs (7 atoms, 32 k-points, light settings): 1.9 min (bands at 20 k-points) and 1.9 min (bands at 16 k-points) on 16 vCPUs (AMD EPYC).", "BoltzTraP2, band interpolation and Boltzmann transport (7 atoms, 16 bands, 218 irreducible k-points): 8 s on 4 vCPUs (Intel Xeon).", "BoltzTraP2, band interpolation and search for valleys (7 atoms, 16 bands, 218 irreducible k-points): 4 s on 4 vCPUs (AMD EPYC).", "Together these used 84 vCPU-minutes."]}}